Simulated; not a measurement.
{"formula": "In2GaF8", "space_group": "C2/m", "property": "relaxed structure and formation energy", "method": {"name": "r²SCAN", "program": "dft", "known_error": "On oxides and halides in our tests, it missed measured formation enthalpies by 0.07 eV per atom and volumes by 1% on average. Its competing phases and elements may have used any of our builds. Put on one zero, their energies agreed within 0.13 meV per atom in nine of ten, but about one magnetic run in fifty ended in another state."}, "notes": ["The hull is built from a list of measured and predicted phases of these elements, in the same method. Most of those were relaxed by a learned potential and then loosely by DFT, which in a few left the potential's cell as it was.", "The states at the Fermi level are averaged over about 0.1 eV.", "A label such as F1 counts that element's sites, in the structure's order.", "The formation energy is relative to tetragonal In, α-Ga and F₂ molecules.", "Our list of phases has no other structure of this formula, so none was compared."], "caution": "Some of these results are doubtful; see the notes after them.", "values": {"formation_energy_eV_per_atom": -2.665, "energy_above_hull_meV_per_atom": 96, "cohesive_energy_eV_per_atom": 4.0, "band_gap_eV": 0.0, "states_at_fermi_level_per_eV_per_atom": 0.09, "unenhanced_sommerfeld_coefficient_mJ_per_K2_per_mol_of_atoms": 0.22, "density_g_per_cm3": 5.47, "volume_Å3_per_atom": 12.46, "magnetic_order": "none", "dimensions_of_bonding": 3, "is_polar": false, "nearest_neighbours_Å": {"Ga–F": 1.84, "In–F": 2.13}, "neighbours": {"In": "8 F at 2.13 to 2.44 Å [InF₈ triangular dodecahedron]", "Ga": "6 F (2 at 1.84 and 4 at 1.94 Å) [GaF₆ octahedron, angles 86 to 94°]", "F1": "1 Ga at 1.84 Å and 1 In at 2.13 Å (Ga–F–In 159°)", "F2": "3 In (1 at 2.20, 1 at 2.28 and 1 at 2.42 Å)", "F3": "1 Ga at 1.94 Å and 2 In at 2.22 and 2.44 Å"}, "shortest_distances_of_other_pairs_Å": {"In–Ga": 3.48, "In–In": 3.61}, "lowest_mixture_of_other_formulas": [{"formula": "InGaF6", "space_group": "R-3", "share_of_atoms": 0.727, "formation_energy_eV_per_atom": -2.859, "structure_is_from": "Alexandria"}, {"formula": "InF2", "space_group": "C2/c", "share_of_atoms": 0.273, "formation_energy_eV_per_atom": -2.498, "structure_is_from": "Alexandria"}], "energy_above_that_mixture_meV_per_atom": 96}, "structure": {"cell": {"a": 9.177, "b": 6.98, "c": 4.508, "beta": 108.31}, "sites": [["In", "4i", 0.3348, 0, 0.6362], ["Ga", "2a", 0, 0, 0], ["F", "4i", 0.1273, 0, 0.7552], ["F", "4i", 0.4124, 0, 0.2021], ["F", "8j", 0.1371, 0.1885, 0.2594]], "relaxed_in": "r²SCAN", "before_relaxation": {"source": "a calculated one from the Alexandria database", "space_group": "C2/m", "cell": {"a": 9.313, "b": 7.091, "c": 4.597, "beta": 108.14}, "sites": [["In", "4i", 0.3348, 0, 0.6357], ["Ga", "2a", 0, 0, 0], ["F", "4i", 0.1281, 0, 0.7577], ["F", "4i", 0.4142, 0, 0.2062], ["F", "8j", 0.1375, 0.1884, 0.2608]]}}, "notes_on_the_results": {"notes": ["A learned potential took the relaxation's first steps, and DFT finished it. Its relaxation looked for no distortion of lower symmetry, except any that an order of spins or orbitals brings. A separate calculation of its harmonic phonons, in the same method, gave an imaginary mode. That may mean that the crystal would distort at 0 K, but in a metal or a magnet it can also be only an error of that calculation. These values are for the structure as given.", "Through its 8 F, In shares edges with 4 In and 1 Ga, and corners with 2 In and 3 Ga. Through its 6 F, Ga shares edges with 2 In, and corners with 6 In.", "No moments survive from a start with parallel spins.", "Its Fermi level lies about 2.1 eV above a gap of about 3.5 eV, with 1 electron between them for every 11 atoms.", "In our runs, under 1% of the halogen-rich crystals that began from a measured structure were metals without moments. So the real crystal may distort, split its valences or take moments, and have a gap, though HSE06 seldom opened one in such a metal's own structure."]}, "run_times": {"relaxation_and_ground_state": ["The learned potential PET-MAD, first guess at the structure, which DFT may not use (11 atoms): 12 s on 4 vCPUs (AMD EPYC).", "r²SCAN single point, 3 runs (11 atoms): from 7 s (147 k-points, light settings) to 14 s (75 k-points, spin-polarised) on 4 vCPUs (AMD EPYC), summing to 32 s.", "r²SCAN single point (11 atoms, 704 k-points): 7 s on 16 vCPUs (AMD EPYC).", "r²SCAN relaxation (11 atoms, 288 k-points, 5 steps): 12 s on 16 vCPUs (AMD EPYC).", "r²SCAN single point with band energies (11 atoms, 324 k-points, bands at 506 k-points): 10 s on 16 vCPUs (AMD EPYC).", "Together these used 11 vCPU-minutes."]}}